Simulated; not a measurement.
{"material": "amorphous Si₉₄Al₆ oxynitride with 85% N", "family": "silicate glasses and oxynitrides", "design": {"base": "Si", "second": "Al", "second_percent": 6, "third": null, "third_percent": 0, "fourth": null, "fourth_percent": 0, "nitrogen": 85}, "nominal_atomic_percent": {"Al": 2.52, "N": 49.32, "O": 8.7, "Si": 39.46}, "method": "The learned potential PET-MAD-S 1.6 cooled 6 melts of about 100 atoms (starting temperature 3700 to 4200 K) at 81 to 93 K/ps, with its pressure corrected to DFT's, to 45% of their starting temperature, and then to 300 K in a few ps. r²SCAN+rVV10 then relaxed each glass's atoms and volume at 0 K. Springs kept the hot anions from pairing. So fast a quench leaves more disorder than a real glass has, and the composition may really crystallise or unmix. VASP then calculated the cells in r²SCAN+rVV10 at one k-point, without spin. A cell counts as relaxed if no force is over 0.15 eV/Å. A learned potential proposes how the ions follow a strain or a field, and directions in which it slides are pinned. That can leave one cell's modulus a fifth too high. The moduli are Voigt's averages, an upper bound. Neighbours are counted within 1.32 times the cation's usual distance to its three nearest anions, and their means are over the cations. The mean bond length averages each kind of bond's median. The formation energy is from the elements' crystals and molecules, whose runs had their own cutoff and k-meshes, with no correction. The electrons' responses are plain r²SCAN's. The spectrum is of independent electrons on a finer mesh, with the empty bands raised by HSE06's shift. Tauc's line is fitted where α is 30,000 to 200,000 per cm, and no gap is given where it ends well below the cells' lowest transitions. The index is at 633 nm, from ε∞ in a finite field, with that spectrum's dispersion.", "check_against_measurements": {"summary": "Against measurements on dense films and bulk glasses of oxides and oxynitrides, this method's mean error, and its root-mean-square error in a change, were: density 1% low and 5% (45 cases); Young's modulus 18% low and 21% (29 cases); index 1% high and 3% (34 cases); dielectric constant κ 3% low and 37% (76 cases); Tauc gap 13% low and 23% (31 cases, and 1 with no value). Over amorphous materials of all sorts, they were 1% high and 2% for 50 bond lengths, and 1% high and 13% for 53 coordination numbers. No formation energy or thermal conductivity was compared.", "properties": {"density": {"bar": "met", "least_change_taken_as_resolved": "12%"}, "Young's modulus": {"bar": "missed, with an error in a change of 21% (23% among films), against a bar of 11% and 64% for predicting no change", "least_change_taken_as_resolved": "26%"}, "refractive index": {"bar": "missed, with an error in a change of 4.1% among films, against a bar of 3.5% and 19% for predicting no change", "least_change_taken_as_resolved": "7%"}, "dielectric constant κ": {"bar": "missed, with an error in a change of 37% (45% among films), against a bar of 15% and 90% for predicting no change", "least_change_taken_as_resolved": "57%"}, "Tauc gap": {"bar": "missed, with an error in a change of 23%, against a bar of 9% and 39% for predicting no change", "least_change_taken_as_resolved": "26%"}, "mean bond length": {"bar": "missed, with an error in a change of 2.7% among films, against a bar of 2% and 22% for predicting no change", "least_change_taken_as_resolved": "4%"}, "mean coordination number": {"bar": "missed, with an error in a change of 13% (15% among films), against a bar of 10% and 69% for predicting no change", "least_change_taken_as_resolved": "17%"}}}, "density_g_per_cm3": {"mean": 2.942, "standard_error": 0.033, "cells": 6}, "youngs_modulus_gpa": {"mean": 228.398, "standard_error": 6.185, "cells": 6}, "refractive_index": {"mean": 1.948, "standard_error": 0.015, "cells": 4}, "static_dielectric_constant": {"mean": 7.612, "standard_error": 0.373, "cells": 4}, "tauc_gap_ev": {"mean": 4.468, "standard_error": 0.224, "cells": 4}, "mean_coordination": {"mean": 4.0, "standard_error": 0.016, "cells": 6}, "mean_bond_length_angstrom": {"mean": 1.736, "standard_error": 0.003, "cells": 6}, "formation_energy_ev_per_atom": {"mean": -1.323, "standard_error": 0.009, "cells": 6}, "reuss_lower_bound_on_youngs_modulus_gpa": 222.494, "neighbours": {"Al": {"N": {"number": 4.0, "median_distance_angstrom": 1.901}, "O": {"number": 0.4, "median_distance_angstrom": 1.783}}, "N": {"Al": {"number": 0.203, "median_distance_angstrom": 1.901}, "Si": {"number": 2.834, "median_distance_angstrom": 1.736}}, "O": {"Al": {"number": 0.115, "median_distance_angstrom": 1.783}, "Si": {"number": 1.962, "median_distance_angstrom": 1.64}}, "Si": {"N": {"number": 3.542, "median_distance_angstrom": 1.736}, "O": {"number": 0.432, "median_distance_angstrom": 1.64}}}, "spectrum": {"note": "Near and below the gap it includes the defect states that so fast a quench leaves.", "photon_energy_ev": [3.5, 4.0, 4.5, 5.0, 5.5, 6.0, 6.5, 7.0, 7.5], "epsilon_2": [0.0, 0.005, 0.045, 0.179, 0.334, 0.605, 1.091, 1.526, 2.079]}, "notes_on_the_results": {"remarks": ["HSE06's highest filled and lowest empty levels at Γ, which may be a defect's, lie 4.40, 3.88, 3.97, 4.47 eV apart in the cells. It puts the six levels on each side of the gap 0.93 eV further apart, on average, than r²SCAN does.", "Tauc's line is fitted to the cells' mean r²SCAN spectrum of independent electrons, raised by that much, where α is 30,000 to 200,000 cm⁻¹. α first reaches 10,000 cm⁻¹ at 4.70 eV and 100,000 cm⁻¹ at 6.20 eV.", "The cells' own indices are 1.937, 1.942, 1.990, 1.923, and those cells' mean density is 2.911 g/cm³."]}, "run_times": ["melt and quench on the learned potential PET-MAD-S 1.6 (with VASP's single points, to correct its pressure), 6 runs (98 to 100 atoms): 5,587 to 10,502 s each on 4 vCPUs (AMD EPYC).", "r²SCAN+rVV10 relaxation in VASP, 6 runs (98 to 100 atoms): 209 to 350 s each on 16 vCPUs (AMD EPYC, Intel Xeon).", "r²SCAN response to a field in VASP, 4 runs (98 to 100 atoms): 645 to 2,766 s each on 16 vCPUs (AMD EPYC).", "r²SCAN+rVV10 force constants in VASP, 4 runs (98 to 100 atoms): 328 to 964 s each on 16 vCPUs (AMD EPYC, Intel Xeon).", "r²SCAN+rVV10 elastic constants in VASP, 6 runs (98 to 100 atoms): 471 to 911 s each on 16 vCPUs (AMD EPYC, Intel Xeon).", "HSE06 levels in VASP, 4 runs (98 to 100 atoms): 92 to 272 s each on 16 vCPUs (AMD EPYC, Intel Xeon).", "r²SCAN optical spectrum in VASP, 4 runs (98 to 100 atoms): 305 to 511 s each on 16 vCPUs (AMD EPYC, Intel Xeon)."]}